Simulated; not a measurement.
{"formula": "K3BAs2", "space_group": "C2/c", "property": "point defect", "of": {"defect": "As on B's site"}, "method": {"name": "r²SCAN+rVV10 supercell at one k-point, searched from several starting structures in PBEsol, corrected for its size, and set against HSE06's band edges", "program": "VASP 6.6.1, with our DFT code for the band edges and the permittivity, and pydefect 0.10.1 for the correction"}, "notes": ["Charges from +2 to −2 were calculated, in a supercell of 48 atoms whose images lie 10.5 Å apart. There, at one mean-value k-point, away from Γ, VASP relaxed 16 defect structures with PBEsol, and then, with r²SCAN+rVV10, the best at each charge that the defect held. A relaxation stops, often at its first step in the second functional, once it is predicted to gain under 4 meV more in the first or 8 meV in the second, and that gain is counted. One that runs out of steps may have up to 50 meV left. The size correction (after Kumagai and Oba) uses a static permittivity of 6.6 to 11.4 by axis.", "Only the nearest neighbours are listed, so longer bonds may be left out.", "The remaining notes are on the crystal's structure and ground state.", "The gap in r²SCAN+rVV10 is typically 20 to 30% too narrow, by our tests."], "caution": "Some of these results are doubtful; see the notes after them.", "structure": {"cell": {"a": 9.483, "b": 8.987, "c": 9.194, "beta": 111.88}, "sites": [["K", "4e", 0, 0.1475, 0.25], ["K", "8f", 0.2025, 0.4467, 0.982], ["B", "4e", 0, 0.7838, 0.25], ["As", "8f", 0.1324, 0.2214, 0.6424]], "relaxed_in": "r²SCAN+rVV10", "starting_structure": "a calculated one from the Materials Project"}, "values": {"stable_charges": null, "transition_levels": null, "formation_energy_with_fermi_level_at_valence_band_top_eV": null, "formation_energy_with_fermi_level_in_mid_gap_eV": null}, "ground_state": {"method": "r²SCAN+rVV10", "program": "our DFT code", "energy_above_hull_meV_per_atom": 0, "magnetic_order": "none"}, "notes_on_the_results": {"notes": ["The band edges are HSE06's, by our DFT code, 2.1 eV apart. Aligned by the mean electrostatic potential, HSE06's valence-band top lies 0.16 eV below r²SCAN+rVV10's, and its conduction-band bottom 0.14 eV above r²SCAN+rVV10's, whose gap is 1.81 eV with the supercell's settings. Unless it is said below, a deep level stays put while those edges move, so its depth changes by that edge's shift.", "The defect's levels aren't settled, since at a charge of +2 the whole cell rearranged. Started from the same rearrangement, the perfect supercell gains nothing that matters in PBEsol, so the rearrangement is the defect's own, and reaches too far for this cell.", "The study goes on without counting those runs of the defect, so none of the numbers below is settled. That leaves no calculated state at a charge of +2, though one there may be stable. It may lie far lower, so any formation energy below may be far too high, and any charge beyond those that were calculated is a guess. As the Fermi level rises through the gap, the defect's charge goes from 0 to −1. (0/−1) lies 1.22 eV above the valence-band top and 0.88 eV below the conduction-band bottom.", "At a charge of 0, it has 2 As at 2.31 Å, where B had 2 As at 1.87 Å, and lies 0.8 Å off the site, and one K atom has moved 0.7 Å away from the defect's site. At a charge of −1, with one unpaired electron and 53% of the atoms' spin on two As, it has 2 As at 2.37 Å, where B had 2 As at 1.87 Å, and lies 0.8 Å off the site, and one K atom has moved 0.7 Å away from the defect's site.", "Formation energy, not settled: 0.97 eV with the Fermi level in mid-gap (0.97 eV at the valence-band top and 0.08 eV at the conduction-band bottom), under the conditions of growth that favour the defect most, with chemical potentials, counted from the elements at 0 K, of −0.76 eV for As and −0.12 eV for B, in equilibrium with solid B₆As from the Materials Project and solid K₅As₄ from the Materials Project. Under the conditions that favour it least, it costs 0.31 eV more.", "At a charge of −1 the defect can capture a hole from the valence-band top, which frees 1.22 eV. Its luminescence isn't settled, since its levels aren't, so these numbers are only for information. The atoms then move, by 1.9 amu^½ Å in mass-weighted distance, and give 0.39 eV to phonons, so the emission peaks at 0.83 eV. Of that relaxation, 0.21 eV is the correction for the cell's size, mostly for the ions' polarisation beyond it. The motion and its forces are only those within the cell. By the forces that set off that motion, the phonons' mean energy is 26 meV, and so the Huang–Rhys factor is 15. That makes the band 0.24 eV wide at half its height in the cold, and 0.35 eV at 300 K. The two states' parabolas cross 0.44 eV up, which is the classical barrier to capture without light. Any error in HSE06's gap passes into these energies.", "At a charge of +2 at least one starting structure didn't settle, or rearranged the whole cell, and is left out.", "These further numbers aren't settled. A state at a charge of +2 isn't counted, since the whole cell rearranged. If it is counted, then by r²SCAN+rVV10's own states, at +2, +1, 0, −1 and −2, the uncounted state at a charge of +2 misses being stable by 0.18 eV."], "on_the_method": {"known_error": "This sort of defect wasn't checked systematically, but donors' levels deeper than 0.1 eV were 0.4 eV from measured ones on average, and anion vacancies' 0.6 eV; formation energies were 0.5 eV off for Schottky and Frenkel pairs, nearly all in halides, and a like calculation of neutral oxygen vacancies was 0.8 eV off."}}, "run_times": {"this_property": ["Our DFT code, r²SCAN single point, 2 runs (12 atoms): 8 s (32 k-points) and 21 s (128 k-points) on 4 vCPUs (AMD EPYC).", "Our DFT code, r²SCAN single point with band energies (12 atoms, 32 k-points, bands at 72 k-points): 10 s on 16 vCPUs (AMD EPYC).", "Our DFT code, r²SCAN single point with band energies, 2 runs (12 atoms, 32 k-points): 11 s (bands at 15 k-points) and 15 s (bands at 21 k-points) on 4 vCPUs (AMD EPYC).", "Our DFT code, HSE06 single point with band energies (12 atoms, 45 k-points, bands at 4 k-points): 2.8 min on 16 vCPUs (AMD EPYC).", "Our DFT code, r²SCAN single point with band energies (12 atoms, 75 k-points, bands at 4 k-points): 11 s on 4 vCPUs (AMD EPYC).", "Our DFT code, r²SCAN DFPT Γ-point phonons, permittivity and Born charges with their ground state (12 atoms, 45 k-points, further k-points of its own for the field's response): 36 s on 16 vCPUs (AMD EPYC).", "pydefect, finite-size charge corrections, 17 runs: 2 to 3 s each on 4 vCPUs (AMD EPYC), summing to 37 s.", "Its runs, timed or not, include those on the perfect crystal, and any on an element, but not those behind its hull of competing phases."]}}